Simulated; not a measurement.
{"formula": "CoAuF6", "space_group": "P-1", "property": "refractive index and optical absorption", "method": {"name": "r²SCAN+U+rVV10 by independent particles, moved to HSE06's gap, without excitons, local fields, phonons or spin–orbit coupling", "program": "dft", "known_error": "We have no test on magnets, and in our tests on 54 other crystals with direct gaps over 1.2 eV, it missed the refractive index measured below the gap by 3% on average."}, "notes": ["In a magnet one shift for all transitions is crude, and those within an ion's own shell, which colour many such crystals, are missing. Local fields would lower the index and the absorption most for light polarised perpendicular to its layers. In our tests on four layered semiconductors, that index less the one within the layers was 0.2 to 0.6 too high, so a large birefringence may be half the real one, and a small one many times too small or of the wrong sign. If p, d or f levels of Au form a band edge, spin–orbit coupling mixes them, which can brighten a weak or forbidden transition, though not one that parity forbids, and can shrink the spread between polarisations.", "The onsets share the error of HSE06's gap. In our tests on 44 magnetic insulators of 3d metals, HSE06 missed the measured gap, mostly an edge of absorption, by 0.7 eV on average, and was usually too wide.", "The remaining notes are on the crystal's structure and ground state.", "In our tests on five chlorides and bromides, the gap in r²SCAN with a U was up to 1.5 eV too narrow. We have tested no fluoride, whose gap may be several eV too narrow.", "r²SCAN+U+rVV10 can choose the wrong magnetic order, or give one to a crystal that really has none."], "structure": {"cell": {"a": 4.855, "b": 5.247, "c": 5.343, "alpha": 111.47, "beta": 91.17, "gamma": 121.39}, "sites": [["Co", "1a", 0, 0, 0], ["Au", "1f", 0.5, 0, 0.5], ["F", "2i", 0.081, 0.8152, 0.2465], ["F", "2i", 0.2455, 0.8499, 0.7507], ["F", "2i", 0.3731, 0.3923, 0.2036]], "relaxed_in": "r²SCAN+U+rVV10 (U = 2.3 eV on Co)", "starting_structure": "a calculated one from the Alexandria database"}, "values": {"refractive_index_at_long_wavelengths": 1.79, "electronic_permittivity": 3.19, "refractive_index_at_589_nm": 1.84, "refractive_index_at_589_nm_by_polarisation": {"at 18° from b": 1.67, "at 13° from c": 1.84, "at 49° from a": 2.01}, "birefringence_at_long_wavelengths": 0.306, "birefringence_at_589_nm": 0.349, "abbe_number": 17, "onset_of_direct_absorption_at_1_per_μm_eV": 3.65, "onset_above_band_gap_eV": 0.31, "onset_of_direct_absorption_at_10_per_μm_eV": 3.91, "direct_absorption_at_589_nm_per_μm": 0, "efficiency_of_an_ideal_solar_cell_0.5_μm_thick_by_direct_absorption_percent": 0.8}, "ground_state": {"method": "r²SCAN+U+rVV10", "program": "dft", "energy_above_hull_meV_per_atom": 14, "magnetic_order": "antiferromagnetic"}, "notes_on_the_results": {"notes": ["Every transition is moved up by 1.52 eV, which makes the least direct gap 3.36 eV, as in HSE06. The band gap in HSE06 is 3.34 eV, and without phonons nothing is absorbed between the two.", "The transition across r²SCAN+U+rVV10's least direct gap is forbidden or nearly so: its Kane energy 2|p|²/m is under 0.01 eV. No transition at that point up to 3.0 eV higher has a mean Kane energy of 1 eV.", "Some polarisation reaches 1 per μm at 3.62 eV, and at 3.82 eV all of them do, a spread of 0.20 eV. The first polarisation lies at 64° from a and the last at 6° from c, 90° apart.", "Up to 10 eV, the mean ε₂, smoothed, has peaks of 2.1 at 4.2 eV, 2.9 at 5.5 eV, 2.7 at 7.0 eV and 2.8 at 8.2 eV."]}, "run_times": {"this_property": ["HSE06 single point with band energies (16 atoms, 36 k-points, bands at 6 k-points, spin-polarised): 54 s on 16 vCPUs (AMD EPYC).", "r²SCAN+U+rVV10 single point with independent-particle optics, 2 runs (16 atoms, 192 k-points, spin-polarised): 56 s (1 k-point for the optics, 33 empty bands) and 15 min (57 empty bands) on 16 vCPUs (AMD EPYC).", "Together these used 4.6 vCPU-hours."]}}